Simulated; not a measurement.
{"formula": "Lu2Au2In", "space_group": "P4/mbm", "property": "electric field gradients and quadrupole couplings", "method": {"name": "r²SCAN", "program": "dft", "known_error": "These runs use's own PAW data, which differ from the ground state's."}, "notes": ["The gradients are for atoms at rest. Vzz is the tensor's principal value of largest size. A coupling is the size of eQVzz/h, for the isotope's tabulated quadrupole moment Q (Stone, IAEA, INDC(NDS)-0833, 2021).", "Spin–orbit coupling is left out, which can move the gradients at and beside Lu, Au and In. In our tests it moved some heavy elements' by next to nothing, and Bi's in Bi₂Se₃ by over half."], "caution": "Some of these results are doubtful; see the notes after them.", "values": {"sites": {"Lu": {"Vzz_1e21_V_per_m2": 14.9, "asymmetry": 0.71, "isotope": "175Lu", "quadrupole_coupling_size_MHz": 1260, "highest_NQR_line_MHz": 255}, "Au": {"Vzz_1e21_V_per_m2": -16.6, "asymmetry": 0.98, "isotope": "197Au", "quadrupole_coupling_size_MHz": 219, "highest_NQR_line_MHz": 126}, "In": {"Vzz_1e21_V_per_m2": 7.09, "asymmetry": 0.0, "isotope": "115In", "quadrupole_coupling_size_MHz": 132, "highest_NQR_line_MHz": 22.0}}}, "structure": {"cell": {"a": 7.817, "c": 3.618}, "sites": [["Lu", "4g", 0.167, 0.667, 0], ["Au", "4h", 0.3699, 0.8699, 0.5], ["In", "2b", 0, 0, 0.5]], "relaxed_in": "r²SCAN", "starting_structure": "a calculated one from the Materials Project"}, "ground_state": {"method": "r²SCAN", "program": "dft", "energy_above_hull_meV_per_atom": 0, "magnetic_order": "none"}, "notes_on_the_results": {"notes": ["By Löwdin's projections in the DFT code, Au's d orbitals hold 9.54 electrons, and dxy + dx²−y² − (dxz + dyz)/2 − dz² is +0.02, with z along the axis of Vzz. These counts move charge from anions to cations, so they compare only between sites with like neighbours, and to about 0.03 electron. A positive imbalance makes Vzz more positive, but uneven p orbitals, which aren't counted, often outweigh it.", "The gradient at Au is less sure than the known error says. Those of linear gold(I) were 11 to 38% too small, and those of square-planar gold(III) up to 1.9 mm/s off, most of all where the measured one is near zero.", "At Lu and In, a coarser mesh of k-points may change the gradient by up to a quarter, or by 0.04 × 10²¹ V/m² where it is small.", "Where the asymmetry is near 1, Vzz's sign and axis say little."]}, "run_times": {"this_property": ["r²SCAN single point with electric field gradients (10 atoms, 1,792 k-points): 3.6 min on 4 vCPUs (Intel Xeon).", "r²SCAN single point with electric field gradients on a coarser k-mesh as a check (10 atoms, 882 k-points): 45 s on 4 vCPUs (Intel Xeon).", "r²SCAN single point (10 atoms, 400 k-points): 46 s on 4 vCPUs (AMD EPYC).", "Together these used 21 vCPU-minutes."]}}